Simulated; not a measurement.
{"material": "amorphous Hf₃₆Ta₂₉Al₁₈Zr₁₇ oxide", "family": "amorphous high-κ oxides", "design": {"base": "Hf", "second": "Al", "second_percent": 18, "third": "Zr", "third_percent": 17, "fourth": "Ta", "fourth_percent": 29, "nitrogen": 0}, "nominal_atomic_percent": {"Al": 5.89, "Hf": 11.78, "O": 67.27, "Ta": 9.49, "Zr": 5.56}, "method": "One cell of this glass, which learned potentials quenched from the melt and DFT then relaxed. One cell's values scatter about the glass's. Springs kept the hot anions from pairing. So fast a quench leaves more disorder than a real glass has, and the composition may really crystallise or unmix. VASP then calculated the cells in r²SCAN+rVV10 at one k-point, without spin. A cell counts as relaxed if no force is over 0.15 eV/Å. A learned potential proposes how the ions follow a strain or a field, and directions in which it slides are pinned. That can leave one cell's modulus a fifth too high. The moduli are Voigt's averages, an upper bound. Neighbours are counted within 1.32 times the cation's usual distance to its three nearest anions, and their means are over the cations. The mean bond length averages each kind of bond's median. The formation energy is from the elements' crystals and molecules, whose runs had their own cutoff and k-meshes, with no correction. The electrons' responses are plain r²SCAN's. The spectrum is of independent electrons on a finer mesh, with the empty bands raised by HSE06's shift. Tauc's line is fitted where α is 30,000 to 200,000 per cm, and no gap is given where it ends well below the cells' lowest transitions. The index is at 633 nm, from ε∞ in a finite field, with that spectrum's dispersion.", "check_against_measurements": {"summary": "Against measurements on dense films and bulk glasses of oxides and oxynitrides, this method's mean error, and its root-mean-square error in a change, were: density 1% low and 5% (45 cases); Young's modulus 18% low and 21% (29 cases); index 1% high and 3% (34 cases); dielectric constant κ 3% low and 37% (76 cases); Tauc gap 13% low and 23% (31 cases, and 1 with no value). Over amorphous materials of all sorts, they were 1% high and 2% for 50 bond lengths, and 1% high and 13% for 53 coordination numbers. No formation energy or thermal conductivity was compared.", "properties": {"density": {"bar": "met", "least_change_taken_as_resolved": "12%"}, "Young's modulus": {"bar": "missed, with an error in a change of 21% (23% among films), against a bar of 11% and 64% for predicting no change", "least_change_taken_as_resolved": "26%"}, "refractive index": {"bar": "missed, with an error in a change of 4.1% among films, against a bar of 3.5% and 19% for predicting no change", "least_change_taken_as_resolved": "7%"}, "dielectric constant κ": {"bar": "missed, with an error in a change of 37% (45% among films), against a bar of 15% and 90% for predicting no change", "least_change_taken_as_resolved": "57%"}, "Tauc gap": {"bar": "missed, with an error in a change of 23%, against a bar of 9% and 39% for predicting no change", "least_change_taken_as_resolved": "26%"}, "mean bond length": {"bar": "missed, with an error in a change of 2.7% among films, against a bar of 2% and 22% for predicting no change", "least_change_taken_as_resolved": "4%"}, "mean coordination number": {"bar": "missed, with an error in a change of 13% (15% among films), against a bar of 10% and 69% for predicting no change", "least_change_taken_as_resolved": "17%"}}}, "atoms_in_the_cell": {"Al": 6, "Hf": 12, "O": 70, "Ta": 10, "Zr": 6}, "density_g_per_cm3": 7.419, "youngs_modulus_gpa": 142.691, "mean_coordination": 5.971, "mean_bond_length_angstrom": 2.043, "formation_energy_ev_per_atom": -3.403, "bulk_modulus_gpa": 124.713, "shear_modulus_gpa": 54.491, "failures": [], "structure_from_the_learned_potential": {"cubic_cell_side_angstrom": 10.917, "positions_angstrom": {"Al": [[4.466, 8.373, 10.102], [4.907, 3.319, 10.736], [9.731, 0.756, 9.463], [7.85, 4.672, 10.494], [3.53, 8.167, 7.421], [4.673, 6.438, 5.689]], "Hf": [[4.188, 3.944, 7.781], [3.284, 1.957, 2.121], [7.629, 6.559, 3.226], [0.09, 1.663, 3.238], [3.067, 10.031, 4.11], [6.569, 8.906, 5.42], [2.03, 4.842, 3.451], [0.383, 9.111, 10.242], [2.695, 6.046, 10.585], [5.508, 9.772, 2.016], [7.188, 1.99, 8.792], [10.779, 6.793, 1.856]], "O": [[4.035, 0.212, 2.473], [0.908, 5.503, 5.086], [7.47, 9.938, 1.134], [7.993, 4.027, 8.829], [8.118, 8.424, 4.139], [5.437, 10.035, 4.136], [8.116, 4.418, 3.168], [8.657, 6.844, 1.46], [9.929, 10.217, 5.892], [9.213, 8.419, 10.146], [2.799, 8.973, 5.902], [6.01, 7.022, 4.499], [9.547, 2.333, 4.57], [9.643, 6.427, 3.732], [4.426, 2.496, 6.392], [3.665, 6.051, 4.15], [3.871, 1.741, 0.066], [1.017, 1.448, 6.261], [8.888, 4.673, 5.969], [3.94, 8.484, 2.844], [5.703, 0.517, 9.278], [0.227, 4.706, 2.296], [3.383, 7.307, 9.09], [5.983, 2.631, 4.035], [2.888, 6.68, 6.477], [0.056, 4.317, 8.058], [9.685, 0.073, 3.021], [5.153, 7.909, 6.665], [0.892, 3.246, 4.314], [1.399, 2.447, 1.674], [1.885, 0.843, 3.659], [4.747, 3.272, 1.685], [1.424, 6.901, 3.2], [9.259, 6.742, 7.925], [10.805, 7.86, 5.8], [6.262, 8.525, 9.755], [8.015, 0.019, 8.503], [6.666, 3.674, 0.35], [9.512, 4.546, 0.081], [1.052, 7.264, 0.249], [3.873, 4.542, 9.868], [5.174, 5.143, 6.719], [1.346, 4.516, 10.618], [5.959, 5.391, 2.469], [4.534, 9.821, 0.271], [10.599, 10.357, 8.666], [7.26, 6.28, 10.294], [5.476, 2.976, 9.019], [3.67, 0.614, 5.315], [7.206, 1.596, 1.996], [6.298, 7.819, 1.894], [5.662, 10.408, 6.726], [1.238, 9.162, 4.076], [3.09, 5.458, 1.723], [9.664, 1.849, 7.902], [0.118, 2.085, 9.997], [4.148, 9.554, 8.624], [10.069, 10.739, 0.173], [2.311, 3.553, 6.941], [0.621, 8.121, 8.561], [10.431, 8.69, 2.094], [7.148, 1.976, 6.785], [8.375, 1.54, 10.453], [4.271, 7.136, 0.49], [7.529, 0.077, 5.108], [2.067, 10.257, 10.383], [2.649, 1.412, 8.6], [9.826, 2.241, 1.681], [3.277, 3.167, 3.857], [7.72, 8.82, 7.179]], "Ta": [[4.517, 6.676, 2.411], [1.583, 7.406, 5.149], [2.61, 2.223, 5.472], [6.593, 3.372, 2.474], [7.721, 7.903, 0.137], [3.564, 0.268, 9.744], [9.285, 4.958, 7.742], [8.694, 0.571, 1.285], [6.448, 9.862, 8.32], [0.069, 3.435, 0.447]], "Zr": [[5.76, 1.131, 5.415], [10.046, 9.156, 4.014], [0.859, 2.42, 8.016], [8.985, 1.082, 6.047], [9.947, 8.736, 7.504], [10.023, 4.491, 4.337]]}}, "structure_relaxed_by_dft": {"cubic_cell_side_angstrom": 10.896, "positions_angstrom": {"Al": [[4.462, 8.36, 10.094], [4.888, 3.318, 10.713], [9.702, 0.752, 9.454], [7.821, 4.666, 10.467], [3.524, 8.149, 7.41], [4.663, 6.427, 5.682]], "Hf": [[4.179, 3.96, 7.767], [3.278, 1.954, 2.111], [7.613, 6.546, 3.221], [0.098, 1.646, 3.23], [3.073, 10.019, 4.082], [6.562, 8.89, 5.409], [2.026, 4.814, 3.427], [0.385, 9.114, 10.263], [2.682, 6.049, 10.574], [5.527, 9.784, 2.019], [7.164, 1.987, 8.78], [10.743, 6.765, 1.84]], "O": [[4.059, 0.227, 2.471], [0.914, 5.474, 5.051], [7.476, 9.896, 1.114], [7.966, 4.006, 8.816], [8.096, 8.397, 4.12], [5.419, 10.003, 4.13], [8.104, 4.406, 3.156], [8.633, 6.826, 1.46], [9.915, 10.184, 5.88], [9.194, 8.407, 10.115], [2.828, 8.937, 5.861], [5.959, 7.025, 4.461], [9.535, 2.318, 4.567], [9.633, 6.425, 3.721], [4.411, 2.489, 6.399], [3.627, 6.06, 4.15], [3.866, 1.743, 0.076], [1.02, 1.443, 6.254], [8.859, 4.68, 5.95], [3.926, 8.493, 2.812], [5.691, 0.508, 9.266], [0.215, 4.689, 2.284], [3.388, 7.289, 9.078], [5.957, 2.632, 4.022], [2.887, 6.653, 6.484], [0.05, 4.317, 8.033], [9.673, 0.063, 3.016], [5.158, 7.89, 6.668], [0.894, 3.222, 4.303], [1.395, 2.457, 1.674], [1.9, 0.844, 3.626], [4.721, 3.29, 1.68], [1.407, 6.883, 3.176], [9.253, 6.736, 7.938], [10.817, 7.828, 5.798], [6.245, 8.504, 9.745], [8.006, 0.019, 8.49], [6.651, 3.651, 0.343], [9.478, 4.552, 0.087], [1.043, 7.254, 0.246], [3.851, 4.538, 9.85], [5.198, 5.125, 6.69], [1.337, 4.515, 10.586], [5.952, 5.381, 2.462], [4.542, 9.809, 0.278], [10.591, 10.347, 8.661], [7.227, 6.265, 10.27], [5.449, 2.967, 9.0], [3.665, 0.611, 5.308], [7.142, 1.556, 1.985], [6.284, 7.814, 1.891], [5.652, 10.386, 6.708], [1.244, 9.143, 4.055], [3.073, 5.464, 1.718], [9.643, 1.851, 7.89], [0.106, 2.086, 9.989], [4.144, 9.529, 8.603], [10.057, 10.723, 0.177], [2.303, 3.557, 6.939], [0.654, 8.12, 8.563], [10.401, 8.668, 2.071], [7.14, 1.961, 6.775], [8.35, 1.532, 10.443], [4.271, 7.129, 0.494], [7.51, 0.068, 5.083], [2.079, 10.234, 10.384], [2.645, 1.417, 8.598], [9.796, 2.237, 1.691], [3.277, 3.164, 3.852], [7.716, 8.799, 7.159]], "Ta": [[4.51, 6.686, 2.412], [1.604, 7.378, 5.119], [2.604, 2.226, 5.47], [6.567, 3.378, 2.459], [7.696, 7.891, 0.139], [3.584, 0.268, 9.725], [9.254, 4.952, 7.731], [8.669, 0.581, 1.294], [6.442, 9.824, 8.295], [0.063, 3.444, 0.462]], "Zr": [[5.742, 1.134, 5.409], [10.039, 9.119, 4.004], [0.852, 2.422, 8.018], [8.966, 1.07, 6.038], [9.96, 8.719, 7.508], [9.996, 4.473, 4.329]]}}, "run_times": ["melt and quench on the learned potential PET-MAD-S 1.6 (with VASP's single points, to correct its pressure), 6 runs (97 to 104 atoms): 5,967 to 9,917 s each on 4 vCPUs (AMD EPYC).", "r²SCAN+rVV10 relaxation in VASP, 6 runs (97 to 104 atoms): 416 to 3,938 s each on 16 vCPUs (AMD EPYC, Intel Xeon).", "r²SCAN response to a field in VASP, 4 runs (97 to 104 atoms): 972 to 3,956 s each on 16 vCPUs (AMD EPYC, Intel Xeon).", "r²SCAN+rVV10 force constants in VASP, 4 runs (97 to 104 atoms): 518 to 965 s each on 16 vCPUs (AMD EPYC, Intel Xeon).", "r²SCAN+rVV10 elastic constants in VASP, 6 runs (97 to 104 atoms): 714 to 1,522 s each on 16 vCPUs (AMD EPYC, Intel Xeon).", "HSE06 levels in VASP, 4 runs (97 to 104 atoms): 187 to 331 s each on 16 vCPUs (AMD EPYC, Intel Xeon).", "r²SCAN optical spectrum in VASP, 4 runs (97 to 104 atoms): 595 to 900 s each on 16 vCPUs (AMD EPYC, Intel Xeon)."]}